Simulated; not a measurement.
{"formula": "Cs2Ba2(CO3)3", "space_group": "I2_13", "property": "infrared spectrum", "method": {"name": "r²SCAN, from the harmonic vibrations at Γ and the Born charges", "program": "dft", "known_error": "In our tests of r²SCAN on 200 measured infrared and Raman lines of 41 crystals, half of the frequencies were within 1.6% and nine in ten within 7%, soft ones worst, but no intensity was compared with a measurement."}, "notes": ["By symmetry, the optical modes are 7A + 7E, seen in Raman spectra alone; and 24T, seen in both Raman and infrared spectra.", "Only a few kinds of bond are examined in naming a mode's motion, so it may also stretch others.", "The lines are at their harmonic, transverse frequencies. Stability away from Γ wasn't calculated. Intensities are areas, averaged over directions and for a mole of the formula as it's written. A relative one has the largest as 100, and is null where symmetry forbids the line. Only the main shares of the kinetic energy are given.", "The remaining notes are on the crystal's structure and ground state.", "The gap in r²SCAN is typically 20 to 30% too narrow, by our tests."], "values": {"infrared_active_lines": 24, "strongest_line_cm-1": 1400, "its_intensity_km_per_mol": 4813, "total_intensity_km_per_mol": 9818, "highest_polar_longitudinal_frequency_cm-1": 1484, "lines": [{"frequency_cm-1": 36, "symmetry": "T", "relative_intensity": 0, "raman_active": true, "kinetic_energy": "Cs 78%, O 17%"}, {"frequency_cm-1": 58, "symmetry": "A", "relative_intensity": null, "raman_active": true, "kinetic_energy": "Cs 91%"}, {"frequency_cm-1": 58, "symmetry": "T", "relative_intensity": 0, "raman_active": true, "kinetic_energy": "Cs 58%, Ba 31%"}, {"frequency_cm-1": 62, "symmetry": "T", "relative_intensity": 0, "raman_active": true, "kinetic_energy": "Cs 48%, Ba 39%"}, {"frequency_cm-1": 67, "symmetry": "E", "relative_intensity": null, "raman_active": true, "kinetic_energy": "Cs 87%"}, {"frequency_cm-1": 69, "symmetry": "T", "relative_intensity": 0, "raman_active": true, "kinetic_energy": "Ba 47%, Cs 34%, O 18%"}, {"frequency_cm-1": 82, "symmetry": "A", "relative_intensity": null, "raman_active": true, "kinetic_energy": "Ba 84%"}, {"frequency_cm-1": 96, "symmetry": "T", "relative_intensity": 0, "raman_active": true, "kinetic_energy": "O 47%, Ba 34%, Cs 15%"}, {"frequency_cm-1": 110, "symmetry": "T", "relative_intensity": 2, "raman_active": true, "kinetic_energy": "O 82%", "motion": "turns CO₃ groups"}, {"frequency_cm-1": 112, "symmetry": "E", "relative_intensity": null, "raman_active": true, "kinetic_energy": "Ba 67%, O 20%"}, {"frequency_cm-1": 122, "symmetry": "T", "relative_intensity": 0, "raman_active": true, "kinetic_energy": "O 75%", "motion": "shifts CO₃ groups"}, {"frequency_cm-1": 126, "symmetry": "T", "relative_intensity": 5, "raman_active": true, "kinetic_energy": "O 48%, Ba 45%"}, {"frequency_cm-1": 137, "symmetry": "T", "relative_intensity": 4, "raman_active": true, "kinetic_energy": "O 82%"}, {"frequency_cm-1": 147, "symmetry": "A", "relative_intensity": null, "raman_active": true, "kinetic_energy": "O 72%"}, {"frequency_cm-1": 147, "symmetry": "T", "relative_intensity": 3, "raman_active": true, "kinetic_energy": "O 84%", "motion": "turns CO₃ groups"}, {"frequency_cm-1": 154, "symmetry": "E", "relative_intensity": null, "raman_active": true, "kinetic_energy": "O 84%"}, {"frequency_cm-1": 156, "symmetry": "T", "relative_intensity": 4, "raman_active": true, "kinetic_energy": "O 79%", "motion": "shifts CO₃ groups"}, {"frequency_cm-1": 158, "symmetry": "T", "relative_intensity": 0, "raman_active": true, "kinetic_energy": "O 88%", "motion": "turns CO₃ groups"}, {"frequency_cm-1": 181, "symmetry": "A", "relative_intensity": null, "raman_active": true, "kinetic_energy": "O 87%"}, {"frequency_cm-1": 182, "symmetry": "T", "relative_intensity": 13, "raman_active": true, "kinetic_energy": "O 72%, Ba 16%", "motion": "shifts CO₃ groups"}, {"frequency_cm-1": 184, "symmetry": "E", "relative_intensity": null, "raman_active": true, "kinetic_energy": "O 71%, Ba 20%"}, {"frequency_cm-1": 204, "symmetry": "T", "relative_intensity": 0, "raman_active": true, "kinetic_energy": "O 86%", "motion": "turns CO₃ groups"}, {"frequency_cm-1": 212, "symmetry": "T", "relative_intensity": 0, "raman_active": true, "kinetic_energy": "O 82%", "motion": "shifts CO₃ groups"}, {"frequency_cm-1": 689, "symmetry": "E", "relative_intensity": null, "raman_active": true, "kinetic_energy": "O 93%", "motion": "bends CO₃ groups"}, {"frequency_cm-1": 689, "symmetry": "T", "relative_intensity": 0, "raman_active": true, "kinetic_energy": "O 93%", "motion": "bends CO₃ groups"}, {"frequency_cm-1": 691, "symmetry": "A", "relative_intensity": null, "raman_active": true, "kinetic_energy": "O 93%", "motion": "bends CO₃ groups"}, {"frequency_cm-1": 693, "symmetry": "T", "relative_intensity": 0, "raman_active": true, "kinetic_energy": "O 92%", "motion": "bends CO₃ groups"}, {"frequency_cm-1": 695, "symmetry": "T", "relative_intensity": 0, "raman_active": true, "kinetic_energy": "O 93%", "motion": "bends CO₃ groups"}, {"frequency_cm-1": 869, "symmetry": "T", "relative_intensity": 2, "raman_active": true, "kinetic_energy": "C 81%, O 19%", "motion": "bends CO₃ groups"}, {"frequency_cm-1": 872, "symmetry": "T", "relative_intensity": 1, "raman_active": true, "kinetic_energy": "C 81%, O 19%", "motion": "bends CO₃ groups"}, {"frequency_cm-1": 1070, "symmetry": "T", "relative_intensity": 0, "raman_active": true, "kinetic_energy": "O 100%", "motion": "stretches C–O symmetrically"}, {"frequency_cm-1": 1071, "symmetry": "A", "relative_intensity": null, "raman_active": true, "kinetic_energy": "O 100%", "motion": "stretches C–O symmetrically"}, {"frequency_cm-1": 1071, "symmetry": "E", "relative_intensity": null, "raman_active": true, "kinetic_energy": "O 100%", "motion": "stretches C–O symmetrically"}, {"frequency_cm-1": 1400, "symmetry": "T", "relative_intensity": 100, "raman_active": true, "kinetic_energy": "C 72%, O 27%", "motion": "stretches C–O antisymmetrically"}, {"frequency_cm-1": 1400, "symmetry": "E", "relative_intensity": null, "raman_active": true, "kinetic_energy": "C 72%, O 28%", "motion": "stretches C–O antisymmetrically"}, {"frequency_cm-1": 1421, "symmetry": "A", "relative_intensity": null, "raman_active": true, "kinetic_energy": "C 72%, O 28%", "motion": "stretches C–O antisymmetrically"}, {"frequency_cm-1": 1431, "symmetry": "T", "relative_intensity": 65, "raman_active": true, "kinetic_energy": "C 74%, O 26%", "motion": "stretches C–O antisymmetrically"}, {"frequency_cm-1": 1472, "symmetry": "T", "relative_intensity": 2, "raman_active": true, "kinetic_energy": "C 72%, O 28%", "motion": "stretches C–O antisymmetrically"}]}, "structure": {"cell": {"a": 10.364}, "sites": [["Cs", "8a", 0.0594, 0.0594, 0.0594], ["Ba", "8a", 0.2902, 0.2902, 0.2902], ["C", "12b", 0.4103, 0, 0.25], ["O", "12b", 0.2851, 0, 0.25], ["O", "24c", 0.0283, 0.1065, 0.7672]], "relaxed_in": "r²SCAN", "starting_structure": "a calculated one from the Materials Project"}, "ground_state": {"method": "r²SCAN", "program": "dft", "energy_above_hull_meV_per_atom": 0, "magnetic_order": "none"}, "notes_on_the_results": {"notes": ["The Born charges, as means over directions and each element's atoms, are 1.37 for Cs, 2.67 for Ba, 2.07 for C and −1.59 for O. A line's dipole needn't follow from the mean Born charges, since their principal values run from 0.17 to 3.24 for C and from −2.61 to −0.84 for O. A flat surface's strongest phonon polariton, at which the permittivity is −1, lies at 1461 cm⁻¹, and most of its motion is that of lines of higher frequency than the one at 1400 cm⁻¹."]}, "run_times": {"this_property": ["r²SCAN DFPT Γ-point phonons, permittivity and Born charges with their ground state (32 atoms, 3×3×3 k-mesh, further k-points of its own for the field's response): 72 s on 16 vCPUs (AMD EPYC)."]}}